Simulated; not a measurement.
{"formula": "Na8GeAs4", "space_group": "Fd-3m", "property": "point defect", "of": {"defect": "Sb on Ge's site"}, "method": {"name": "DD-RSH-CAM supercell at one k-point, with the atoms held where r²SCAN left them after a search in PBEsol, and corrected for its size", "program": "VASP 6.6.1, with our DFT code for the band gap and the permittivities, and pydefect 0.10.1 for the correction", "known_error": "Seventeen donors' levels were 0.19 eV from measured ones on average, but the six deeper than 0.1 eV were 0.4 off and the worst 1.7."}, "notes": ["Charges from +1 to −1 were calculated, in a supercell of 52 atoms whose images lie 9.7 Å apart. There, at one mean-value k-point, away from Γ, VASP relaxed eight defect structures with PBEsol, and then, with r²SCAN, the best at each charge that the defect held. A relaxation stops, often at its first step in the second functional, once it is predicted to gain under 4 meV more in the first or 8 meV in the second, and that gain is counted. One that runs out of steps may have up to 50 meV left. The size correction (after Kumagai and Oba) uses a static permittivity of 10.3, from our DFT code's perturbation theory with r²SCAN. That functional gives this crystal a direct gap of only 0.44 eV, so the permittivity is a rough one, from a coarse k-mesh that avoids the points of high symmetry.", "VASP then ran DD-RSH-CAM on four of the defect's structures and on the perfect cell, with the atoms held. Those are the states that were stable in r²SCAN or might become so, and the hybrid hasn't tested any other charge. The valence-band top is the perfect cell's highest level, moved by r²SCAN's step from its k-point to the true top, and the gap of 1.0 eV is DD-RSH-CAM's by our DFT code. DD-RSH-CAM's share of exact exchange falls from 100% at short range to 14% at long range, which is the inverse of the crystal's electronic permittivity, and is half way between at 0.5 Å.", "Only the nearest neighbours are listed, so longer bonds may be left out.", "A shallow level's depth isn't the hybrid's own, since the model takes its mass and permittivity from the study in r²SCAN."], "caution": "Some of these results are doubtful; see the notes after them.", "values": {"host_band_gap_eV": 1.04, "stable_charges": [1, 0], "further_charges_may_be_stable": true, "transition_levels": [{"charges": "+1/0", "above_valence_band_eV": 1.02, "below_conduction_band_eV": 0.02, "kind": "shallow donor"}]}, "structure": {"origin_choice": 2, "cell": {"a": 13.732}, "sites": [["Na", "16c", 0, 0, 0], ["Na", "48f", 0.3986, 0.125, 0.125], ["Ge", "8a", 0.125, 0.125, 0.125], ["As", "32e", 0.2304, 0.2304, 0.2304]], "relaxed_in": "r²SCAN", "starting_structure": "a guess, made by putting other elements into another crystal's structure, and relaxing or resizing it with learned potentials"}, "ground_state": {"method": "r²SCAN", "program": "our DFT code", "energy_above_hull_meV_per_atom": 0, "magnetic_order": "none"}, "notes_on_the_results": {"notes": ["Those differ slightly, which adds to the error of any difference between the runs, and can by itself fail a check.", "As the Fermi level rises through the gap, the defect's charge goes from +1 to 0. (+1/0) is shallow: no deeper state of its electron was found, and a hydrogen-like model with a calculated band mass of 0.16 free-electron masses binds it by roughly 0.021 eV. No negative state was found to be stable in the gap (but no starting structure put a second electron into the first one's distortion).", "Counting from the valence-band top, the study from r²SCAN's energies, in HSE06's gap of 0.7 eV, has (+1/0) at 0.60 eV. That puts (+1/0) 0.11 eV below HSE06's conduction-band bottom. That study's energy at a charge of 0 isn't plain r²SCAN's, whose self-interaction tends to spread a carrier. The trapped electron's energy is taken from its orbital, as calculated in the same structure without that carrier. Not all of that study's levels are settled.", "At a charge of +1, it has 4 As at 2.60 Å and 4 Na at 3.07 to 3.09 Å, where Ge had 4 As at 2.51 Å and 4 Na at 2.97 Å.", "The remaining notes are on the crystal's structure and ground state.", "In r²SCAN, a gap as narrow as this crystal's is often half the real one, or less."]}, "run_times": {"this_property": ["Our DFT code, r²SCAN DFPT permittivity and Born charges with their ground state (26 atoms, 4×4×4 k-mesh, 5×5×5 k-mesh for the density and further k-points of its own for the field's response): 2.0 min on 16 vCPUs (Intel Xeon).", "Our DFT code, RPA@r²SCAN dielectric matrix at one q-point with its ground state (26 atoms, 1 k-point, 2,701 empty bands, 100 eV screening cutoff): 2.5 min on 16 vCPUs (Intel Xeon).", "Our DFT code, DD-RSH-CAM single point (26 atoms, 3×3×3 k-mesh): 3.0 min on 16 vCPUs (Intel Xeon).", "Our DFT code, DD-RSH-CAM's screened stand-in single point with band energies (26 atoms, 3×3×3 k-mesh, bands at 1 k-point): 1.7 min on 32 vCPUs (Intel Xeon).", "Our DFT code, r²SCAN single point (26 atoms, 16 k-points): 12 s on 4 vCPUs (Intel Xeon).", "Our DFT code, HSE06 single point with band energies (26 atoms, 3×3×3 k-mesh, bands at 1 k-point): 44 s on 32 vCPUs (AMD EPYC).", "Our DFT code, r²SCAN single point with band energies (26 atoms, 3×3×3 k-mesh, bands at 4 k-points): 25 s on 4 vCPUs (Intel Xeon).", "Our DFT code, r²SCAN DFPT permittivity and Born charges with their ground state (26 atoms, 16 k-points): 5.1 min on 16 vCPUs (AMD EPYC).", "Our DFT code, r²SCAN DFPT Γ-point phonons with their ground state (26 atoms, 16 k-points): 27 min on 16 vCPUs (Intel Xeon).", "pydefect, finite-size charge corrections, 16 runs: 2 to 3 s each on 4 vCPUs (AMD EPYC), summing to 40 s.", "Its runs, timed or not, include those on the perfect crystal, and the semilocal search for the defect's structures."]}}